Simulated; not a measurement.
{"formula": "Al2O3", "space_group": "Pbcn", "property": "electronic permittivity and Born charges", "method": {"name": "HSE06 perturbation theory, with the ions held, on the structure from r²SCAN", "program": "dft", "known_error": "In our tests of HSE06 on 19 crystals without moments, the electronic permittivity was typically 2% from the measured one, and at worst 35% too low."}, "notes": ["The indices and the reflectance, at normal incidence, hold well below the gap and above the vibrations, and the polarisability is by Clausius and Mossotti's relation. A single permittivity is a mean over directions, and the single index and the reflectance follow from the mean electronic permittivity. The principal indices are listed lowest first, and the birefringence is their spread.", "Tensors have x along a and y in the plane of a and b, and a Born tensor is that of the atom at its site's listed position, with a row for each direction of the field. An element's sites are numbered in the structure's order.", "The structure's stability wasn't tested in HSE06.", "The remaining notes are on the crystal's structure and ground state.", "The gap in r²SCAN is typically 20 to 30% too narrow, by our tests."], "values": {"electronic_permittivity": 3.17, "refractive_index": 1.78, "principal_refractive_indices": [1.779, 1.782, 1.782], "birefringence": 0.003, "reflectance_below_the_gap": 0.079, "electronic_polarisability_Å3_per_formula_unit": 4.17, "electronic_permittivity_tensor": [[3.17, 0, 0], [0, 3.16, 0], [0, 0, 3.18]], "born_charges_e": [{"site": "Al", "mean": 3.03, "tensor": [[3.03, 0, -0.1], [0.03, 3.03, 0.08], [-0.07, 0.04, 3.02]]}, {"site": "O1", "mean": -2.0, "tensor": [[-1.76, 0, -0.02], [0, -2.09, 0], [-0.06, 0, -2.15]]}, {"site": "O2", "mean": -2.03, "tensor": [[-2.15, 0.04, -0.12], [0, -1.98, -0.13], [-0.07, -0.18, -1.95]]}]}, "measured": ["Measured on Al2O3 (phase not stated): electronic permittivity 3.1 (from n squared).", "Measured on Al2O3 (amorphous): electronic permittivity 3.2.", "Measured on Al2O3 (corundum, R-3c): refractive index 1.768 (at 589.3 nm, birefringent).", "Measured on Al2O3 (corundum, R-3c): refractive index 1.77 (298 K).", "Measured on Al2O3 (sapphire, R-3c): refractive index 1.76 (birefringent).", "Measured on Al2O3 (sapphire, R-3c): size of the birefringence 0.008 (single crystal, at 1053 nm).", "Measured on Al2O3 (sapphire, R-3c): size of the birefringence 0.0081 (single crystal, at 600 nm).", "Measured on Al2O3 (phase not stated): size of the birefringence 0.008."], "structure": {"cell": {"a": 7.018, "b": 4.798, "c": 4.939}, "sites": [["Al", "8d", 0.1093, 0.2479, 0.031], ["O", "4c", 0, 0.9501, 0.25], ["O", "8d", 0.1541, 0.393, 0.3981]], "relaxed_in": "r²SCAN", "starting_structure": "a calculated one from the Materials Project"}, "ground_state": {"method": "r²SCAN", "program": "dft", "energy_above_hull_meV_per_atom": 101, "magnetic_order": "none"}, "notes_on_the_results": {"notes": ["The remaining notes are on the crystal's structure and ground state.", "The crystal lies 101 meV per atom above another structure of this formula, a measured one (COD 2300448) in space group R-3c."]}, "run_times": {"this_property": ["HSE06 single point (20 atoms, 18 k-points): 11 s on 16 vCPUs (AMD EPYC).", "HSE06 DFPT permittivity and Born charges with their ground state (20 atoms, 18 k-points, 32-point k-mesh for the field's response in a reduced basis, 144-point k-mesh for the sum of the electric susceptibility, 18-point k-mesh for the exact exchange in that response): 13 min on 16 vCPUs (AMD EPYC).", "Together these used 3.4 vCPU-hours."]}}